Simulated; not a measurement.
{"formula": "KTaS5", "space_group": "P2_1/c", "property": "point defect", "of": {"defect": "As on S's site", "site": ["S", "4e", 0.4453, 0.083, 0.0538]}, "method": {"name": "r²SCAN supercell at one k-point, searched from several starting structures in PBEsol, corrected for its size, and set against HSE06's band edges", "program": "VASP 6.6.1, with our DFT code for the band edges and the permittivity, and pydefect 0.10.1 for the correction", "known_error": "Twenty-four acceptors' levels were 0.26 eV from measured ones on average, and mostly too deep; formation energies were 0.5 eV off for Schottky and Frenkel pairs, nearly all in halides, and a like calculation of neutral oxygen vacancies was 0.8 eV off."}, "notes": ["The remaining notes are on the crystal's structure and ground state.", "The gap in r²SCAN is typically 20 to 30% too narrow, by our tests."], "caution": "Some of these results are doubtful; see the notes after them.", "values": {"host_band_gap_eV": 2.42, "stable_charges": [1, 0, -1], "transition_levels": [{"charges": "+1/0", "above_valence_band_eV": 0.63, "below_conduction_band_eV": 1.79}, {"charges": "0/-1", "above_valence_band_eV": 1.17, "below_conduction_band_eV": 1.25}], "formation_energy_with_fermi_level_at_valence_band_top_eV": {"+1": 1.2, "0": 1.83, "-1": 3.0}, "formation_energy_with_fermi_level_in_mid_gap_eV": 1.79, "growth_for_these_energies": {"favours_the_defect": "most", "chemical_potentials_from_elements_at_0_K_eV": {"As": -0.49, "S": 0.0}, "in_equilibrium_with": ["solid TaS₃", "solid K₃Ta₂AsS₁₁ from the Materials Project"]}, "unpaired_electrons": {"+1": 0, "0": 1, "-1": 0}, "capture_of_a_carrier": {"charge_before": 0, "captures": "electron", "zero_phonon_line_eV": 1.25, "relaxation_energy_eV": 0.59, "mean_phonon_energy_meV": 23, "huang_rhys_factor": 25.5, "classical_barrier_to_nonradiative_capture_eV": 0.18, "emission_peak_if_radiative_eV": 0.66, "emission_width_at_300_K_eV": 0.43}}, "structure": {"cell": {"a": 15.388, "b": 6.466, "c": 15.615, "beta": 120.47}, "sites": [["K", "4e", 0.1493, 0.1392, 0.0852], ["K", "4e", 0.3496, 0.6371, 0.9323], ["Ta", "4e", 0.0362, 0.0659, 0.7444], ["Ta", "4e", 0.4649, 0.5815, 0.7084], ["S", "4e", 0.0402, 0.6508, 0.3775], ["S", "4e", 0.0572, 0.5966, 0.1094], ["S", "4e", 0.1112, 0.7308, 0.7378], ["S", "4e", 0.1237, 0.1622, 0.3751], ["S", "4e", 0.2046, 0.2167, 0.8128], ["S", "4e", 0.297, 0.7385, 0.6056], ["S", "4e", 0.3754, 0.6464, 0.2496], ["S", "4e", 0.3885, 0.2471, 0.6263], ["S", "4e", 0.4453, 0.083, 0.0538], ["S", "4e", 0.4594, 0.1342, 0.3372]], "relaxed_in": "r²SCAN", "starting_structure": "a measured one from the Crystallography Open Database"}, "ground_state": {"method": "r²SCAN", "program": "our DFT code", "energy_above_hull_meV_per_atom": 0, "magnetic_order": "none"}, "notes_on_the_results": {"notes": ["Charges from +1 to −1 were calculated, in a supercell of 112 atoms whose images lie 12.9 Å apart. There, at one mean-value k-point, away from Γ, VASP relaxed eleven defect structures with PBEsol, and then, with r²SCAN, the best at each charge that the defect held. A relaxation stops, often at its first step in the second functional, once it is predicted to gain under 4 meV more in the first or 8 meV in the second, and that gain is counted. One that runs out of steps may have up to 50 meV left. The size correction (after Kumagai and Oba) uses a static permittivity taken as 6.7 to 13.0 by axis. In our DFT code's perturbation theory with r²SCAN a polar vibration is too near zero in frequency to fix the permittivity, and that vibration is taken as real and very soft. Of three sites it is on the one that is lowest at a charge of −1, by 0.07 and 0.47 eV in PBEsol. Its other charges were started only there, and on another site its levels may differ. Of the ten sites that S has, only three were calculated.", "Aligned by the mean electrostatic potential, HSE06's valence-band top lies 0.37 eV below r²SCAN's, and its conduction-band bottom 0.26 eV above r²SCAN's, whose gap is 1.79 eV with the supercell's settings. These values leave out spin–orbit coupling, which hardly changes the ground state's gap. Unless it is said below, a deep level stays put while those edges move, so its depth changes by that edge's shift.", "At a charge of −1, it has 2 S at 2.24 to 2.40 Å and 1 Ta at 2.61 Å, where S had 1 S at 2.06 Å and 1 Ta at 2.51 Å. At a charge of 0, with one unpaired electron and 59% of the atoms' spin on one As, it has 1 S at 2.21 Å and 1 Ta at 2.67 Å, where S had 1 S at 2.06 Å and 1 Ta at 2.51 Å. At a charge of +1, it has 2 S at 2.24 to 2.41 Å and 1 Ta at 2.71 Å, where S had 1 S at 2.06 Å and 1 Ta at 2.51 Å, and lies 0.5 Å off the site, and 2 S atoms have moved 0.6 to 0.8 Å off their sites.", "At a charge of 0 the defect can capture an electron from the conduction-band bottom, which frees 1.25 eV. The atoms then move, by 5.2 amu^½ Å in mass-weighted distance, and give 0.59 eV to phonons, so the emission peaks at 0.66 eV. Of that relaxation, 0.10 eV is the correction for the cell's size, mostly for the ions' polarisation beyond it. The motion and its forces are only those within the cell. By the forces that set off that motion, the phonons' mean energy is 23 meV, and so the Huang–Rhys factor is 26. That makes the band 0.28 eV wide at half its height in the cold, and 0.43 eV at 300 K. The two states' parabolas cross 0.18 eV up, which is the classical barrier to capture without light. Any error in HSE06's gap passes into these energies. Stiff modes rule the phonons' mean energy, so the Huang–Rhys factor is a lower bound. The electron is taken from its band's edge, though by this method it first traps itself in this crystal, by 0.23 eV, which would lower the zero-phonon line by as much. In our tests in GaN, this method's emission peaks were 0.15 to 0.9 eV too low.", "Only the nearest neighbours are listed, so longer bonds may be left out. HSE06 often makes so wide a gap too narrow, by a few tenths of an eV or, in the widest, by over 2 eV, so levels may lie further from one edge or both than is given, and one just inside the true gap may be missed. The edges' error also passes into the formation energies of charged states, and of those with a shallow or localised carrier."]}, "run_times": {"this_property": ["Our DFT code, r²SCAN single point (56 atoms, 12 k-points): 2.0 min on 16 vCPUs (Intel Xeon).", "Our DFT code, HSE06 single point with band energies (56 atoms, 9 k-points, bands at 3 k-points): 20 min on 32 vCPUs (Intel Xeon).", "Our DFT code, r²SCAN single point with band energies (56 atoms, 20 k-points, bands at 4 k-points): 38 s on 16 vCPUs (Intel Xeon).", "Our DFT code, r²SCAN DFPT Γ-point phonons, permittivity and Born charges with their ground state (56 atoms, 15 k-points, further k-points of its own for the field's response): 9.4 min on 16 vCPUs (Intel Xeon).", "pydefect, finite-size charge corrections, 12 runs: 2 to 4 s each on 4 vCPUs, summing to 33 s.", "Its runs, timed or not, include those on the perfect crystal, and any on an element, but not those behind its hull of competing phases."]}}